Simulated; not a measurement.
{"formula": "Ca2Zn3Al6", "space_group": "P-62m", "property": "optical response and colour of a metal", "method": {"name": "r²SCAN", "program": "dft", "known_error": "In our tests on 21 metals, its reflectance near 633 nm missed the measured one by 4 percentage points in the median, but by 19 to 28 in copper, TiN and AuAl₂, and in an earlier test by 38 in VN."}, "notes": ["The spectrum is that of independent particles, without local fields or spin–orbit coupling. The free electrons' damping isn't calculated, but taken as 0.1 eV. The transitions between bands are smeared by 0.1 eV, and their lifetimes, which would smooth peaks and dips, are left out.", "A reflectance is a flat surface's at normal incidence, and the colour is that of its mirror reflection in daylight. They and ε are means over polarisations. The film is free-standing and has that mean ε, and the sunlight is AM1.5G. The sphere is far smaller than the wavelength, and a value for a range is a mean over photon energy.", "The lowest plasmon is taken as the first energy at which ε₁ rises through zero with an ε₂ under 2, or under 5 if that zero is sharp. The strongest peak of energy loss can lie far higher. Over 8 eV ε₁ often grazes zero, so the plasmon can be many eV wide, and another zero could have counted. Its energy hasn't been tested against measurement."], "structure": {"cell": {"a": 7.712, "c": 4.19}, "sites": [["Ca", "2c", "1/3", "2/3", 0], ["Zn", "3g", 0.375, 0, 0.5], ["Al", "3f", 0.1961, 0, 0], ["Al", "3g", 0.7044, 0, 0.5]], "relaxed_in": "r²SCAN", "starting_structure": "a calculated one from the Alexandria database"}, "values": {"unscreened_plasma_energy_of_free_electrons_eV": 3.78, "least_unscreened_plasma_energy_over_polarisations_eV": 3.31, "polarisation_of_plasmon_and_onset": "along c", "lowest_plasmon_eV": 13.35, "interband_onset_eV": null, "reflectance_percent": {"450 nm": 68, "550 nm": 62, "633 nm": 60, "650 nm": 58}, "permittivity_at_633_nm": {"ε1": 14, "ε2": 38}, "interband_ε2": {"0.5 eV": 30, "0.75 eV": 34, "1 eV": 25, "1.25 eV": 22, "1.5 eV": 22, "2 eV": 39, "3 eV": 20, "5 eV": 3.9}, "colour_CIELAB": {"L*": 83, "a*": 0, "b*": -4, "C*": 4}, "sunlight_absorbed_by_an_opaque_piece_percent": 41, "daylight_through_a_10_nm_film_percent": 10, "width_of_hyperbolic_range_eV": 0.0, "absorption_of_a_small_sphere_in_water_um2_per_um3": {"400 to 700 nm": 8.1, "700 to 1350 nm": 4.0}, "mean_interband_ε2_from_800_to_2500_nm": 26}, "ground_state": {"method": "r²SCAN", "program": "dft", "energy_above_hull_meV_per_atom": 25, "magnetic_order": "none"}, "notes_on_the_results": {"notes": ["The free electrons' plasma energy is 3.78 eV (3.3 across c and 4.6 along c). The plasmon is given for light polarised along c, where the crystal conducts best. That polarisation's ε₁ first rises through zero at 0.72 eV, but with an ε₂ of 30 that is too damped to count as a plasmon. The lowest zero that is sharp, or has little loss, is the plasmon at 13.35 eV.", "Up to 8 eV, the mean ε₂ of the transitions between bands has local peaks of 35 at 0.8 eV and 39 at 2.1 eV. For light polarised along c, the ε₂ of the transitions between bands is already over 1 at 0.3 eV, the lowest energy that is looked at, so no onset is given. A clear window, in which it stays under 1 just above the plasmon, is looked for only where the plasmon lies under 5 eV.", "At 633 nm, depending on the polarisation, it reflects 61% across c and 56% along c, a contrast of 5 points.", "The absorption of a small sphere of it in water has no strong, clear peak between 0.5 and 5 eV, but rises to 84 μm² per μm³ by 5 eV. The sphere's plasmon needs ε₁ near −3.5 and a small ε₂.", "From 0.85 eV to 1.09 eV, ε₁ is negative for one polarisation and positive for another, and that is the widest of several such stretches. But to count as hyperbolic it has to be larger in size than ε₂ in both, and no such range is 0.05 eV wide. Within that stretch it comes nearest at 0.96 eV, where ε is 7.0 + 28i across c and −4.5 + 31i along c."]}, "run_times": {"this_property": ["r²SCAN single point with independent-particle optics (11 atoms, 396 k-points, 112 bands, k·p interpolation between the k-points): 70 s on 4 vCPUs (AMD EPYC)."]}}